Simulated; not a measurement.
{"formula": "GaAl3P4", "space_group": "P-43m", "property": "a dopant's or impurity's charge states, levels and formation energy", "of": {"defect": "interstitial Ru"}, "series": ["Guests between the atoms in GaAl3P4 (P-43m)", "Ru between the atoms in different crystals"], "results": {"r²SCAN": {"method": {"name": "r²SCAN supercell at one k-point, searched from several starting structures in PBEsol, corrected for its size, and set against HSE06's band edges, with the energies of the states that are stable or nearly so from a larger supercell of 96 atoms", "program": "VASP 6.6.1 for the supercells and the alignment of the band edges, and our DFT code for the host's permittivities, gap in HSE06 and competing phases, with our own scripts for the search, the relaxations and the size correction", "known_error": "As it's run here, against 10 measured levels of interstitials (all in Si or Ge), this method was 0.08 eV off on average, or 7% of the gap (18% at worst), where guessing mid-gap is 27% off. Any that it didn't find in the gap (2) count as at its edge. That passed our mark. As it's run here, against 33 measured levels of 4d and 5d metals on a site (21 in Si or Ge), this method was 0.18 eV off on average, or 14% of the gap (35% at worst), and mostly too high, where guessing mid-gap is 26% off. Any that it didn't find in the gap (5) count as at its edge. That passed our mark. The tests of the method as it's run here weren't blind: the calculation, and our rules for which values count, were refined after results on those cases had been seen, though nothing was fitted to them. Formation energies were checked only for 8 interstitial 3d metals in Si, and were 0.43 eV (16%) from measured ones on average, and mostly too low.", "formation_energies": "They are VASP's, all lowered by 0.05 eV, which is our DFT code's difference from it on single points at a charge of +1, each with its own elements. That is because VASP's PAW files here are lighter."}, "values": {"host_band_gap_in_HSE06_eV": 2.31, "stable_charges": [2, 1, 0, -2], "further_charges_may_be_stable": true, "transition_levels": [{"charges": "+2/+1", "above_valence_band_eV": 0.81, "below_conduction_band_eV": 1.5}, {"charges": "+1/0", "above_valence_band_eV": 1.31, "below_conduction_band_eV": 1.0}, {"charges": "0/-2", "above_valence_band_eV": 2.06, "below_conduction_band_eV": 0.25}], "formation_energy_with_fermi_level_at_valence_band_top_eV": {"+3": 1.83, "+2": 1.06, "+1": 1.87, "0": 3.18, "-1": 5.3, "-2": 7.29}, "formation_energy_with_fermi_level_in_mid_gap_eV": 3.03, "growth_for_these_energies": {"favours_the_defect": "most", "chemical_potentials_from_elements_at_0_K_eV": {"Ru": -0.7}, "in_equilibrium_with": ["solid RuP₂ from the Materials Project", "solid AlP from the Materials Project", "solid Ru₂Al₃ from the Materials Project"]}, "unpaired_electrons": {"+2": 0, "+1": 1, "0": 2, "-2": 0}, "capture_of_a_carrier": {"charge_before": 0, "captures": "hole", "zero_phonon_line_eV": 1.31, "relaxation_energy_eV": 0.2, "mean_phonon_energy_meV": 36, "huang_rhys_factor": 5.6, "classical_barrier_to_nonradiative_capture_eV": 1.53, "emission_peak_if_radiative_eV": 1.11, "emission_width_at_300_K_eV": 0.26}}, "bader_charges": {"method": "Bader's partition of r²SCAN's density in our DFT code, on VASP's structures and spins, in units of e. They are usually much smaller than formal charges.", "by_the_cell's_charge": {"+2": {"guest": -0.11, "nearest_neighbours": [{"element": "Ga", "count": 1, "mean_charge": 0.94, "in_the_perfect_crystal": 0.93}, {"element": "Al", "count": 3, "mean_charge": 2.24, "in_the_perfect_crystal": 2.21}, {"element": "P", "count": 6, "mean_charge": -1.7, "in_the_perfect_crystal": -1.89}]}, "+1": {"guest": -0.26, "nearest_neighbours": [{"element": "Ga", "count": 1, "mean_charge": 0.91, "in_the_perfect_crystal": 0.93}, {"element": "Al", "count": 3, "mean_charge": 2.24, "in_the_perfect_crystal": 2.21}, {"element": "P", "count": 6, "mean_charge": -1.76, "in_the_perfect_crystal": -1.89}]}, "0": {"guest": -0.42, "nearest_neighbours": [{"element": "Ga", "count": 1, "mean_charge": 0.88, "in_the_perfect_crystal": 0.93}, {"element": "Al", "count": 3, "mean_charge": 2.23, "in_the_perfect_crystal": 2.21}, {"element": "P", "count": 6, "mean_charge": -1.81, "in_the_perfect_crystal": -1.89}]}, "−2": {"guest": -1.06, "nearest_neighbours": [{"element": "Al", "count": 6, "mean_charge": 2.21, "in_the_perfect_crystal": 2.21}, {"element": "P", "count": 4, "mean_charge": -1.92, "in_the_perfect_crystal": -1.89}]}}}, "second_code": {"method": "Our DFT code repeated the stable states in r²SCAN as single points on VASP's structures and spins, with its own PAW files and its own energies of the elements. It then searched each for a lower electronic state, with the spin free and the atoms held. The structures, the band edges, any change in a larger supercell and any hydrogen-like estimate are taken from the first calculation, so those aren't checked.", "levels_above_valence_band": {"(+2/+1)": {"VASP_eV": 0.81, "dft_eV": 0.79, "difference_as_percent_of_the_gap": -0.8}, "(+1/0)": {"VASP_eV": 1.31, "dft_eV": 1.29, "difference_as_percent_of_the_gap": -1.0}, "(0/−2)": {"VASP_eV": 2.06, "dft_eV": 2.06, "difference_as_percent_of_the_gap": 0.4}}, "formation_energy_from_the_elements_in_mid_gap": {"VASP_eV": 2.38, "dft_eV": 2.33, "difference_as_percent": -2.0}, "search_by_charge": {"+2": "It found no state more than 0.05 eV lower.", "+1": "It found no state more than 0.05 eV lower.", "0": "It found no state more than 0.05 eV lower.", "−2": "It found no state more than 0.05 eV lower."}}, "g0w0": {"method": "Our DFT code ran G₀W₀ from r²SCAN, without spin–orbit coupling, on the host's own cell, with a k-mesh of 3×3×3, and on the defect's closed shells, with the supercell's 48 sites and one k-point. A closed shell's quasiparticle gives the level with the atoms held, and our own code corrects that for the cell's size, taking its charge as a point. VASP's energy of the relaxation that follows is added where an electron leaves, and subtracted where one arrives. A level that takes several electrons at once is the mean of its steps. These levels weren't converged in the cell's size or checked against measurements, and a d or f level can depend strongly on the functional from which G₀W₀ starts.", "host's_gap_eV": 2.62, "levels": {"(+2/+1)": {"r²SCAN's_level_as_percent_of_HSE06's_gap": 35, "G₀W₀'s_level_above_its_valence_band_eV": 0.95, "as_percent_of_its_gap": 36, "steps": [{"from_charge": 2, "to_charge": 1, "G₀W₀'s_level_with_the_atoms_held_eV": 1.13, "r²SCAN's_relaxation_energy_eV": 0.19, "change_in_a_larger_supercell_eV": 0.02}]}}}}, "HSE06": {"method": {"name": "HSE06 supercell at one k-point, with the atoms relaxed from where r²SCAN left them after a search in PBEsol, and corrected for its size, with r²SCAN's changes of energy in a larger supercell of 96 atoms", "program": "Our DFT code, after the semilocal runs in VASP 6.6.1, with our own scripts for the search, the relaxations and the size correction", "known_error": "As it's run here, against 9 measured levels of interstitials (all in Si or Ge), this method was 0.13 eV off on average, or 12% of the gap (28% at worst), where guessing mid-gap is 26% off. Any that it didn't find in the gap (2) count as at its edge. That missed our pass mark, since it lacked over a fifth of the levels. It gave no value for 1 more. As it's run here, against 33 measured levels of 4d and 5d metals on a site (21 in Si or Ge), this method was 0.12 eV off on average, or 10% of the gap (32% at worst), and mostly too high, where guessing mid-gap is 26% off. Any that it didn't find in the gap (6) count as at its edge. That passed our mark. The tests of the method as it's run here weren't blind: the calculation, and our rules for which values count, were refined after results on those cases had been seen, though nothing was fitted to them."}, "values": {"host_band_gap_eV": 2.31, "stable_charges": [2, 1, 0, -2], "further_charges_may_be_stable": true, "transition_levels": [{"charges": "+2/+1", "above_valence_band_eV": 0.73, "below_conduction_band_eV": 1.57}, {"charges": "+1/0", "above_valence_band_eV": 1.3, "below_conduction_band_eV": 1.01}, {"charges": "0/-2", "above_valence_band_eV": 2.13, "below_conduction_band_eV": 0.17}], "capture_of_a_carrier": {"charge_before": 0, "captures": "hole", "zero_phonon_line_eV": 1.3, "relaxation_energy_eV": 0.23, "mean_phonon_energy_meV": 38, "huang_rhys_factor": 6.1, "classical_barrier_to_nonradiative_capture_eV": 1.24, "emission_peak_if_radiative_eV": 1.07, "emission_width_at_300_K_eV": 0.28}}}, "DD-RSH-CAM": {"method": {"name": "DD-RSH-CAM supercell at one k-point, with the atoms relaxed from where r²SCAN left them after a search in PBEsol, and corrected for its size, with r²SCAN's changes of energy in a larger supercell of 96 atoms", "program": "Our DFT code, after the semilocal runs in VASP 6.6.1, with our own scripts for the search, the relaxations and the size correction", "known_error": "As it's run here, against 9 measured levels of interstitials (all in Si or Ge), this method was 0.23 eV off on average, or 20% of the gap (54% at worst), and mostly too high, where guessing mid-gap is 26% off. Any that it didn't find in the gap (2) count as at its edge. That missed our pass mark, since it lacked over a fifth of the levels. It gave no value for 1 more. As it's run here, against 31 measured levels of 4d and 5d metals on a site (21 in Si or Ge), this method was 0.17 eV off on average, or 13% of the gap (32% at worst), and mostly too high, where guessing mid-gap is 25% off. Any that it didn't find in the gap (6) count as at its edge. That passed our mark. It gave no value for 2 more. The tests of the method as it's run here weren't blind: the calculation, and our rules for which values count, were refined after results on those cases had been seen, though nothing was fitted to them."}, "values": {"host_band_gap_eV": 2.46, "stable_charges": [2, 1, 0, -2], "transition_levels": [{"charges": "+2/+1", "above_valence_band_eV": 0.75, "below_conduction_band_eV": 1.71}, {"charges": "+1/0", "above_valence_band_eV": 1.28, "below_conduction_band_eV": 1.18}, {"charges": "0/-2", "above_valence_band_eV": 2.42, "below_conduction_band_eV": 0.04}], "capture_of_a_carrier": {"charge_before": 0, "captures": "hole", "zero_phonon_line_eV": 1.28, "relaxation_energy_eV": 0.25, "mean_phonon_energy_meV": 38, "huang_rhys_factor": 6.5, "classical_barrier_to_nonradiative_capture_eV": 1.1, "emission_peak_if_radiative_eV": 1.04, "emission_width_at_300_K_eV": 0.29}}}}, "agreement": "The functionals r²SCAN, HSE06 and DD-RSH-CAM agree that this defect can turn positive (a donor level) or negative (an acceptor level), and that it is stable at a charge of +2, +1, 0 and −2. A level counts here however deep it is, and needn't dope the crystal. Further charges may be stable in r²SCAN and HSE06. Of the levels that can be compared, (0/−2) differs most: r²SCAN, HSE06 and DD-RSH-CAM put it 89%, 92% and 98% of the way up their gaps, and differ by 9% of the gap. These results aren't independent: the hybrids start from r²SCAN's structures and spins, or from each other's, and try no other charge, and r²SCAN takes HSE06's band edges.", "formation_energy_from_the_elements_in_mid_gap": {"about": "The guest comes from its element at 0 K, and any atom that it replaces returns to its own, so no compound limits their chemical potentials. The Fermi level is in the middle of HSE06's gap, and each method has its own lowest charge there. The elements have r²SCAN's structures and magnetic orders in each method, but for weak moments and moves worth under 0.05 eV, and any change that r²SCAN found in a larger supercell is added in each. Unless it's noted otherwise, the r²SCAN and rev-vdW-DF2 values are VASP's, shifted by our DFT code's difference from it on single points in r²SCAN. The HSE06 value comes from the same code and supercells as its levels, with no dispersion forces. The rev-vdW-DF2 value comes from single points in VASP on r²SCAN's structures and spins, at each charge within 0.5 eV of the lowest in r²SCAN. HSE06's and rev-vdW-DF2's formation energies haven't been checked against measurements. HSE06's value rests on elemental Ru, and a hybrid is poorly suited to a metal with partly filled d bands.", "r²SCAN": {"program": "VASP, shifted towards our DFT code", "charge": 1, "energy_eV": 2.33}, "HSE06": {"program": "our DFT code", "charge": 1, "energy_eV": 1.89, "by_charge_with_fermi_level_at_valence_band_top_eV": {"+2": 0.01, "+1": 0.74, "0": 2.04, "−2": 6.3}}, "rev-vdW-DF2": {"program": "VASP, shifted towards our DFT code", "charge": 1, "energy_eV": 2.54}, "agreement": {"on_the_sign": "they agree", "spread_eV": 0.65, "spread_as_percent_of_the_mean_size": 29}}, "explaining_quantities": {"about": "These are for the first supercell, and the charges that came out stable, except those whose energy is only an estimate. Each functional relaxes from the last one's structure, and stops once it's predicted to gain under 8 meV more (16 in r²SCAN, after its first step), so distances may be a few hundredths of an Å off its own minimum, or still the last one's. One k-point can split bonds that should be equal, by as much as 6% for a soft centre in a narrow gap, and so a splitting of that size doesn't show a real distortion. A guest's move off its site may be false too. Orbitals are Kohn–Sham ones at the supercell's one k-point, which misses the band edges, and count from that functional's own valence-band top with no correction for the cell's charge, so they aren't transition levels. The nearest atoms needn't all be bonded.", "host_band_edges_on_r²SCAN's_structure_with_the_mean_potentials_aligned": {"r²SCAN": {"valence_band_top_eV": 0.0, "conduction_band_bottom_eV": 1.94}, "HSE06": {"valence_band_top_eV": -0.29, "conduction_band_bottom_eV": 2.02}}, "host_static_permittivity_in_r²SCAN_principal_values": [10.0, 10.0, 10.0], "r²SCAN": {"moments_and_shares": "within VASP's atomic spheres", "by_charge": {"+2": {"nearest_atoms_Å": {"Al": [2.53, 2.55, 2.55], "Ga": [2.56], "P": [2.66, 2.66, 2.66, 2.68, 2.68, 2.69]}, "largest_move_of_a_host_atom_Å": 0.18, "the_cell's_moment_μB": 0, "highest_filled_orbital": {"eV": -0.45, "percent_on_the_guest": 46}, "lowest_empty_orbital": {"eV": 1.09, "percent_on_the_guest": 65}}, "+1": {"nearest_atoms_Å": {"Al": [2.5, 2.51, 2.51], "Ga": [2.52], "P": [2.65, 2.66, 2.66, 2.69, 2.78, 2.81]}, "largest_move_of_a_host_atom_Å": 0.17, "the_cell's_moment_μB": 1, "moment_on_the_guest_μB": 0.71, "highest_filled_orbital": {"eV": 0.81, "percent_on_the_guest": 64}, "lowest_empty_orbital": {"eV": 1.29, "percent_on_the_guest": 64}}, "0": {"nearest_atoms_Å": {"Al": [2.48, 2.48, 2.48], "Ga": [2.5], "P": [2.72, 2.72, 2.73, 2.75, 2.75, 2.77]}, "largest_move_of_a_host_atom_Å": 0.13, "the_cell's_moment_μB": 2, "moment_on_the_guest_μB": 1.39, "highest_filled_orbital": {"eV": 1.1, "percent_on_the_guest": 65}, "lowest_empty_orbital": {"eV": 2.3, "percent_on_the_guest": 56}}, "-2": {"no_atom_moved_in_this_functional": true, "nearest_atoms_Å": {"P": [2.49, 2.49, 2.5, 2.51], "Al": [2.64, 2.66, 2.66, 2.66, 2.66, 2.67]}, "largest_move_of_a_host_atom_Å": 0.13, "the_cell's_moment_μB": 0, "highest_filled_orbital": {"eV": 1.22, "percent_on_the_guest": 68}, "lowest_empty_orbital": {"eV": 2.51, "percent_on_the_guest": 26}}}}, "HSE06": {"moments_and_shares": "Hirshfeld's and Voronoi's, in our DFT code", "by_charge": {"+2": {"nearest_atoms_Å": {"Al": [2.54, 2.56, 2.56], "Ga": [2.58], "P": [2.64, 2.64, 2.65, 2.66, 2.67, 2.67]}, "largest_move_of_a_host_atom_Å": 0.2, "the_cell's_moment_μB": 0, "highest_filled_orbital": {"eV": -0.57, "percent_on_the_guest": 17}, "lowest_empty_orbital": {"eV": 1.69, "percent_on_the_guest": 41}}, "+1": {"nearest_atoms_Å": {"Al": [2.51, 2.52, 2.52], "Ga": [2.54], "P": [2.64, 2.65, 2.65, 2.67, 2.78, 2.8]}, "largest_move_of_a_host_atom_Å": 0.18, "the_cell's_moment_μB": 1, "moment_on_the_guest_μB": 0.69, "highest_filled_orbital": {"eV": 0.63, "percent_on_the_guest": 38}, "lowest_empty_orbital": {"eV": 1.96, "percent_on_the_guest": 41}}, "0": {"nearest_atoms_Å": {"Al": [2.48, 2.48, 2.48], "Ga": [2.51], "P": [2.72, 2.72, 2.73, 2.74, 2.74, 2.76]}, "largest_move_of_a_host_atom_Å": 0.14, "the_cell's_moment_μB": 2, "moment_on_the_guest_μB": 1.36, "highest_filled_orbital": {"eV": 0.97, "percent_on_the_guest": 39}, "lowest_empty_orbital": {"eV": 2.75, "percent_on_the_guest": 4}}, "-2": {"nearest_atoms_Å": {"P": [2.49, 2.49, 2.49, 2.5], "Al": [2.63, 2.65, 2.65, 2.65, 2.65, 2.66]}, "largest_move_of_a_host_atom_Å": 0.13, "the_cell's_moment_μB": 0, "highest_filled_orbital": {"eV": 1.17, "percent_on_the_guest": 41}, "lowest_empty_orbital": {"eV": 2.93, "percent_on_the_guest": 7}}}}, "DD-RSH-CAM": {"moments_and_shares": "Hirshfeld's and Voronoi's, in our DFT code", "by_charge": {"+2": {"nearest_atoms_Å": {"Al": [2.54, 2.56, 2.56], "Ga": [2.59], "P": [2.63, 2.64, 2.64, 2.66, 2.67, 2.67]}, "largest_move_of_a_host_atom_Å": 0.2, "the_cell's_moment_μB": 0, "highest_filled_orbital": {"eV": -0.61, "percent_on_the_guest": 6}, "lowest_empty_orbital": {"eV": 2.01, "percent_on_the_guest": 40}}, "+1": {"nearest_atoms_Å": {"Al": [2.5, 2.52, 2.52], "Ga": [2.55], "P": [2.63, 2.65, 2.65, 2.67, 2.77, 2.81]}, "largest_move_of_a_host_atom_Å": 0.18, "the_cell's_moment_μB": 1, "moment_on_the_guest_μB": 0.76, "highest_filled_orbital": {"eV": 0.41, "percent_on_the_guest": 32}, "lowest_empty_orbital": {"eV": 2.24, "percent_on_the_guest": 40}}, "0": {"nearest_atoms_Å": {"Al": [2.48, 2.48, 2.48], "Ga": [2.51], "P": [2.72, 2.72, 2.73, 2.75, 2.75, 2.76]}, "largest_move_of_a_host_atom_Å": 0.13, "the_cell's_moment_μB": 2, "moment_on_the_guest_μB": 1.47, "highest_filled_orbital": {"eV": 0.7, "percent_on_the_guest": 34}, "lowest_empty_orbital": {"eV": 2.93, "percent_on_the_guest": 4}}, "-2": {"nearest_atoms_Å": {"P": [2.48, 2.48, 2.48, 2.49], "Al": [2.63, 2.65, 2.65, 2.65, 2.65, 2.67]}, "largest_move_of_a_host_atom_Å": 0.13, "the_cell's_moment_μB": 0, "highest_filled_orbital": {"eV": 1.13, "percent_on_the_guest": 40}, "lowest_empty_orbital": {"eV": 3.12, "percent_on_the_guest": 7}}}}}, "structure": {"host": {"relaxed_in": "r²SCAN", "relaxed_by": "our DFT code", "cell": {"a": 5.473}, "sites": [["Ga", "1a", 0, 0, 0], ["Al", "3c", 0, 0.5, 0.5], ["P", "4e", 0.2502, 0.2502, 0.2502]], "starting_structure": "an ordered model of a disordered alloy, made by putting other elements into a structure from the Materials Project or the Crystallography Open Database and relaxing it with the learned potential PET-OMat"}, "defect_in_r²SCAN": {"supercell_vectors_Å": [[-5.473, -5.473, 5.473], [-5.473, 5.473, 5.473], [-5.473, 0.0, -10.945]], "the_16_nearest_atoms_from_the_guest_by_charge_Å": {"+2": [["Al", -1.45, -1.46, 1.47], ["Al", 1.48, 1.47, 1.47], ["Al", -1.48, 1.47, -1.47], ["Ga", 1.47, -1.48, -1.48], ["P", 0.0, 2.66, 0.0], ["P", -2.66, -0.01, 0.0], ["P", 0.03, -0.01, 2.66], ["P", 2.68, 0.0, 0.01], ["P", -0.04, 0.0, -2.68], ["P", 0.0, -2.69, 0.01], ["Al", -1.36, 1.35, 4.09], ["Al", 1.37, 1.35, -4.09], ["Al", -4.1, 1.35, 1.36], ["Ga", 1.37, 4.1, -1.36], ["Ga", -4.07, -1.41, -1.39], ["Al", -1.36, 4.1, 1.35]], "+1": [["Al", -1.48, -1.43, 1.42], ["Al", 1.51, 1.43, 1.41], ["Al", -1.5, 1.43, -1.42], ["Ga", 1.51, -1.44, -1.43], ["P", 0.03, -0.01, 2.65], ["P", 0.0, 2.66, 0.0], ["P", -0.04, 0.0, -2.66], ["P", -0.01, -2.69, 0.01], ["P", -2.78, -0.01, 0.01], ["P", 2.81, 0.0, 0.0], ["Al", -1.35, 1.35, 4.06], ["Al", 1.35, 1.35, -4.06], ["Ga", 1.36, 4.09, -1.36], ["Al", -1.39, -4.08, -1.36], ["Al", -1.35, 4.1, 1.35], ["Al", 1.4, -4.08, 1.36]], "0": [["Al", -1.43, -1.44, 1.43], ["Al", 1.44, 1.43, 1.43], ["Al", -1.43, 1.43, -1.44], ["Ga", 1.44, -1.45, -1.44], ["P", -2.72, -0.01, -0.01], ["P", 0.01, -0.01, 2.72], ["P", 0.0, 2.73, 0.0], ["P", 2.75, 0.0, 0.01], ["P", -0.02, 0.0, -2.75], ["P", -0.01, -2.77, 0.01], ["Al", -1.35, 1.35, 4.1], ["Al", -4.11, 1.35, 1.35], ["Al", 1.36, 1.36, -4.1], ["Al", 4.11, 1.36, -1.35], ["Ga", -4.1, -1.38, -1.37], ["Al", 4.1, -1.37, 1.37]], "-2": [["P", 1.43, -1.43, 1.45], ["P", 1.42, 1.45, -1.44], ["P", -1.45, -1.43, -1.45], ["P", -1.45, 1.45, 1.44], ["Al", 2.64, 0.02, 0.01], ["Al", -0.01, -2.66, 0.0], ["Al", -2.66, 0.02, -0.01], ["Al", 0.0, 0.02, 2.66], ["Al", -0.02, 0.02, -2.66], ["Al", -0.01, 2.67, 0.0], ["P", 4.08, -1.32, -1.33], ["P", 1.34, -1.33, -4.08], ["P", -1.36, -1.32, 4.08], ["P", 1.33, -4.09, -1.34], ["P", -4.1, -1.32, 1.33], ["P", -1.36, -4.08, 1.34]]}}}, "notes": {"on all the methods": ["Charges from +4 to −2 were calculated, in a supercell of 48 atoms whose images lie 9.5 Å apart. There, at one mean-value k-point, away from Γ, VASP relaxed 179 defect structures with PBEsol, and then, with r²SCAN, the best at each charge that the defect held. A relaxation stops, often at its first step in the second functional, once it is predicted to gain under 4 meV more in the first or 8 meV in the second (16 after its first step), and that gain is counted. One that runs out of steps may have up to 50 meV left. The size correction (after Kumagai and Oba) uses a static permittivity of 10.0. Of the structures in PBEsol, 120 began from random places, at charges of +2, +1, 0, −1 and −2. An earlier best structure at each such charge was also relaxed further in PBEsol, towards a tolerance of 0.2 meV. Where PBEsol left other forms near the best there, the lowest few were relaxed in r²SCAN too. Last, five in PBEsol began from the best structure of a nearby charge. That stage found no clearly lower state that is counted.", "Only its likeliest places and some random ones were calculated, so a lower one may have been missed.", "A guest that takes a host atom's site, and leaves that atom between the others, can count as this defect too, but the search often misses such forms. The values aren't compared with those of the two as separate defects, which may cost less.", "Only the nearest neighbours are listed, so longer bonds may be left out.", "Every value leaves out spin–orbit coupling, which in r²SCAN narrows the host's gap by 0.02 eV (1%).", "The host was relaxed with its symmetry kept. On a coarser k-mesh that both codes took, VASP's gap with the supercell's PAW files differs from our DFT code's in HSE06 by +0.003 eV (+0.1%), and in DD-RSH-CAM by +0.009 eV (+0.4%).", "DD-RSH-CAM's share of exact exchange comes from the electronic permittivity in r²SCAN, and wasn't made self-consistent. Fitted to the screening in the random-phase approximation on r²SCAN's bands, its inverse range is 1.24 Å⁻¹.", "The search can still miss a lower structure. In 91 settled defects of a random sample, twelve further random starting structures at each charge that they held lowered the least energy at some Fermi level by over 0.1 eV in 11, in r²SCAN's first supercell. The median of those falls was 0.4 eV (17% of the gap), and the largest 1.9 eV. Counting unstable charges too, 27 of 424 states fell by over 0.1 eV. This record's search had one more round than was tested there, and how often that still misses a structure wasn't measured.", "To scale any error here, 0.1 eV is 4.3% of this crystal's gap in HSE06. The tests and other runs of ours that the methods' notes cite mostly used earlier builds of the programs."], "on r²SCAN": ["Aligned by the mean electrostatic potential, HSE06's valence-band top lies 0.29 eV below r²SCAN's, and its conduction-band bottom 0.08 eV above r²SCAN's, whose gap is 1.94 eV with the supercell's settings. Unless it is said below, a deep level stays put while those edges move, so its depth changes by that edge's shift.", "With r²SCAN, VASP also relaxed the states that are stable or nearly so in a larger supercell, of 96 atoms whose images lie 13.4 Å apart, and corrected them likewise. That changed their energies by +0.03 eV at +2, +0.05 eV at +1, +0.03 eV at 0, +0.07 eV at −1 and +0.04 eV at −2. The results include those changes, while the structures and the relaxation that follows a capture are the first cell's. Any other charge takes the change of the nearest one that was repeated. Counting from the valence-band top, the first cell alone gave (+2/+1) at 0.79 eV; (+1/0) at 1.32 eV; (0/−2) at 2.06 eV.", "The level (0/−2) takes more than one electron at once, but there the charge −1 lies 0.06 eV higher, so near that a negative U isn't shown.", "At a charge of +2, it has 3 Al at 2.54 Å, 1 Ga at 2.56 Å and 6 P at 2.66 to 2.69 Å. At a charge of +1, with one unpaired electron and 82% of the atoms' spin on one Ru, it has 3 Al at 2.51 Å, 1 Ga at 2.52 Å and 6 P at 2.65 to 2.81 Å. At a charge of 0, with two unpaired electrons and 84% of the atoms' spin on one Ru, it has 3 Al at 2.48 Å, 1 Ga at 2.50 Å and 6 P at 2.72 to 2.77 Å. At a charge of −2, it has 4 P at 2.50 Å and 6 Al at 2.64 to 2.67 Å.", "These energies put the crystal 3 meV per atom above its competing phases of other formulas, which is within the functional's error, so it is taken as level with them, which narrows the chemical potentials' range or fixes them. From its element at 0 K, whatever else that would form, it costs 0.70 eV less.", "At a charge of 0 the defect can capture a hole from the valence-band top, which frees 1.31 eV. The atoms then move, by 1.4 amu^½ Å in mass-weighted distance, and give 0.20 eV to phonons, so the emission peaks at 1.11 eV. Of that relaxation, 0.05 eV is the correction for the cell's size, mostly for the ions' polarisation beyond it. The motion and its forces are only those within the cell. By the forces that set off that motion, the phonons' mean energy is 36 meV, and so the Huang–Rhys factor is 5.6. That makes the band 0.20 eV wide at half its height in the cold, and 0.26 eV at 300 K. The two states' parabolas cross 1.5 eV up, which is the classical barrier to capture without light. Any error in HSE06's gap passes into these energies. Stiff modes rule the phonons' mean energy, so the Huang–Rhys factor is a lower bound. This isn't the light of a transition within Ru's own d or f shells, which wasn't calculated. In our tests of an earlier version of this method in GaN, emission peaks were 0.15 to 0.9 eV too low, or 4 to 26% of its gap.", "Where Ru has a partly filled d or f shell, its levels are less sure, since r²SCAN misplaces such a shell. That near the conduction-band bottom, and at so high a charge, (0/−2) may not lie in the gap at all, given the error of the correction for the cell's size.", "With the Fermi level at the valence-band top, the formation energy is 3.38 eV at a charge of +4. By these runs that charge is never stable, and in a larger cell the defect may not keep it.", "The size correction reaches 2.1 eV in the first supercell, so the energy at a charge of +3 is less sure.", "The chemical potentials rest on energies at 0 K in r²SCAN, by our DFT code, of the elements, the host and any competing phases, each relaxed within its symmetry and searched for lower magnetic states in small cells. Those phases were picked from lists of known and predicted crystals by earlier calculations and learned potentials' estimates, so one may have been missed. Unmeasured cells that seem to be only the host with a little of the guest weren't counted."], "on HSE06": ["Our DFT code then relaxed the perfect cell and seven of the defect's structures in HSE06, on the same lattice. The perfect cell's atoms hardly moved. The valence-band top and the gap of 2.31 eV are HSE06's by our DFT code for the crystal's own cell, whose atoms were relaxed likewise, but on a k-mesh and with its symmetry kept. That hardly changed the gap.", "At each structure's end our DFT code searched for a lower electronic state, with the net spin free. The atoms were held in that search, so it can miss a state that is lower only once they have moved. At a charge of +4 it found a state 0.12 eV lower, with a net moment of 2.0 μB, which isn't counted, since a carrier is in a band or a wide orbital there, which gains too much by exchange with itself in so small a cell.", "With r²SCAN, VASP also relaxed the states that are stable or nearly so in a larger supercell, of 96 atoms whose images lie 13.4 Å apart, and corrected them likewise. That changed their energies by +0.03 eV at +2, +0.05 eV at +1, +0.03 eV at 0, +0.07 eV at −1 and +0.04 eV at −2. HSE06 wasn't run in that cell, and its energies at those charges are given the same changes. Any other charge takes the change of the nearest one that was repeated.", "As the Fermi level rises through the gap, the defect's charge goes from +2 to +1, then 0, then −2. (+2/+1) lies 0.73 eV above the valence-band top and 1.57 eV below the conduction-band bottom. (+1/0) lies 1.30 eV above the valence-band top and 1.01 eV below the conduction-band bottom. (0/−2) lies 2.13 eV above the valence-band top and 0.17 eV below the conduction-band bottom. It takes more than one electron at once, but there the charge −1 lies 0.05 eV higher, so near that a negative U isn't shown.", "Counting from the valence-band top, the study from r²SCAN's energies, in the same gap, has (+2/+1) at 0.81 eV; (+1/0) at 1.31 eV; (0/−2) at 2.06 eV.", "At a charge of +2, it has 3 Al at 2.55 Å, 1 Ga at 2.58 Å and 6 P at 2.64 to 2.67 Å. At a charge of +1, with one unpaired electron and 69% of the atoms' spin on one Ru, it has 3 Al at 2.52 Å, 1 Ga at 2.54 Å and 6 P at 2.64 to 2.80 Å. At a charge of 0, with two unpaired electrons and 68% of the atoms' spin on one Ru, it has 3 Al at 2.48 Å, 1 Ga at 2.51 Å and 6 P at 2.72 to 2.76 Å. At a charge of −2, it has 4 P at 2.49 Å and 6 Al at 2.63 to 2.66 Å.", "The defect's own relaxation in HSE06 gained 0.03 eV at +4, 0.02 eV at +3, 0.01 eV at +2, 0.01 eV at +1, 0.00 eV at 0, 0.01 eV at −1 and 0.01 eV at −2.", "At a charge of 0 the defect can capture a hole from the valence-band top, which frees 1.30 eV. The atoms then move, by 1.6 amu^½ Å in mass-weighted distance, and give 0.23 eV to phonons, so the emission peaks at 1.07 eV. Of that relaxation, 0.05 eV is the correction for the cell's size, mostly for the ions' polarisation beyond it. The motion and its forces are only those within the cell. By the forces that set off that motion, the phonons' mean energy is 38 meV, and so the Huang–Rhys factor is 6.1. That makes the band 0.22 eV wide at half its height in the cold, and 0.28 eV at 300 K. The two states' parabolas cross 1.2 eV up, which is the classical barrier to capture without light. Any error in HSE06's gap passes into these energies. Stiff modes rule the phonons' mean energy, so the Huang–Rhys factor is a lower bound. This isn't the light of a transition within Ru's own d or f shells, which wasn't calculated. This hybrid's light, as it's calculated here, wasn't checked against measurement.", "Where Ru has a partly filled d or f shell, its levels are less sure, since its starting structures and spins come from semilocal functionals, and a hybrid too can misplace such a shell. That near the conduction-band bottom, and at so high a charge, (0/−2) may not lie in the gap at all, given the error of the correction for the cell's size."], "on DD-RSH-CAM": ["Our DFT code then relaxed the perfect cell and seven of the defect's structures in DD-RSH-CAM, on the same lattice. The perfect cell's atoms moved by up to 0.01 Å, which gained 0.01 eV, and the defect's structures were given the same moves beforehand. The valence-band top and the gap of 2.46 eV are DD-RSH-CAM's by our DFT code for the crystal's own cell, whose atoms were relaxed likewise, but on a k-mesh and with its symmetry kept. That widened the gap by 0.01 eV. DD-RSH-CAM's share of exact exchange falls from 100% at short range to 13% at long range, which is the inverse of the crystal's electronic permittivity, and is half way between at 0.4 Å.", "At each structure's end our DFT code searched for a lower electronic state, with the net spin free. The atoms were held in that search, so it can miss a state that is lower only once they have moved. At a charge of +4 it found a state 0.16 eV lower, with a net moment of 2.0 μB, which isn't counted, since a carrier is in a band or a wide orbital there, which gains too much by exchange with itself in so small a cell.", "With r²SCAN, VASP also relaxed the states that are stable or nearly so in a larger supercell, of 96 atoms whose images lie 13.4 Å apart, and corrected them likewise. That changed their energies by +0.03 eV at +2, +0.05 eV at +1, +0.03 eV at 0, +0.07 eV at −1 and +0.04 eV at −2. DD-RSH-CAM wasn't run in that cell, and its energies at those charges are given the same changes. Any other charge takes the change of the nearest one that was repeated.", "As the Fermi level rises through the gap, the defect's charge goes from +2 to +1, then 0, then −2. (+2/+1) lies 0.75 eV above the valence-band top and 1.71 eV below the conduction-band bottom. (+1/0) lies 1.28 eV above the valence-band top and 1.18 eV below the conduction-band bottom. (0/−2) lies 2.42 eV above the valence-band top and 0.04 eV below the conduction-band bottom. It takes more than one electron at once (negative U), and there the charge −1 lies 0.12 eV higher.", "Counting from the valence-band top, the study from r²SCAN's energies, in HSE06's gap of 2.3 eV, has (+2/+1) at 0.81 eV; (+1/0) at 1.31 eV; (0/−2) at 2.06 eV. That puts (+2/+1) 1.50 eV, (+1/0) 1.00 eV and (0/−2) 0.25 eV below HSE06's conduction-band bottom.", "At a charge of +2, it has 3 Al at 2.55 Å, 1 Ga at 2.59 Å and 6 P at 2.63 to 2.67 Å. At a charge of +1, with one unpaired electron and 73% of the atoms' spin on one Ru, it has 3 Al at 2.51 Å, 1 Ga at 2.55 Å and 6 P at 2.63 to 2.81 Å. At a charge of 0, with two unpaired electrons and 73% of the atoms' spin on one Ru, it has 3 Al at 2.48 Å, 1 Ga at 2.51 Å and 6 P at 2.72 to 2.76 Å. At a charge of −2, it has 4 P at 2.48 Å and 6 Al at 2.63 to 2.67 Å.", "The defect's own relaxation in DD-RSH-CAM gained 0.03 eV at +4, 0.03 eV at +3, 0.02 eV at +2, 0.01 eV at +1, 0.01 eV at 0, 0.01 eV at −1 and 0.01 eV at −2.", "At a charge of 0 the defect can capture a hole from the valence-band top, which frees 1.28 eV. The atoms then move, by 1.6 amu^½ Å in mass-weighted distance, and give 0.25 eV to phonons, so the emission peaks at 1.04 eV. Of that relaxation, 0.05 eV is the correction for the cell's size, mostly for the ions' polarisation beyond it. The motion and its forces are only those within the cell. By the forces that set off that motion, the phonons' mean energy is 38 meV, and so the Huang–Rhys factor is 6.5. That makes the band 0.23 eV wide at half its height in the cold, and 0.29 eV at 300 K. The two states' parabolas cross 1.1 eV up, which is the classical barrier to capture without light. Any error in DD-RSH-CAM's gap passes into these energies. Stiff modes rule the phonons' mean energy, so the Huang–Rhys factor is a lower bound. This isn't the light of a transition within Ru's own d or f shells, which wasn't calculated. This hybrid's light, as it's calculated here, wasn't checked against measurement.", "Where Ru has a partly filled d or f shell, its levels are less sure, since its starting structures and spins come from semilocal functionals, and a hybrid too can misplace such a shell. That near the conduction-band bottom, and at so high a charge, (0/−2) may not lie in the gap at all, given the error of the correction for the cell's size."]}, "run_times": ["HSE06 single point, with a search for lower states, in our DFT code, 2 runs (48 to 49 atoms): 78 to 671 s each on 8 vCPUs (AMD EPYC, Intel Xeon).", "HSE06 relaxation, with a search for lower states, in our DFT code, 9 runs (48 to 49 atoms): 37 to 1,000 s each on 8 vCPUs (AMD EPYC, Intel Xeon).", "HSE06 band edges of the host in our DFT code, 2 runs (8 atoms): 6 to 11 s each on 16 vCPUs (AMD EPYC, Intel Xeon).", "HSE06 relaxation of the host's own cell in our DFT code (8 atoms): 13 s on 8 vCPUs (AMD EPYC).", "DD-RSH-CAM single point, with a search for lower states, in our DFT code, 2 runs (48 to 49 atoms): 105 to 1,012 s each on 8 vCPUs (AMD EPYC, Intel Xeon).", "DD-RSH-CAM relaxation, with a search for lower states, in our DFT code, 9 runs (48 to 49 atoms): 64 to 846 s each on 8 vCPUs (AMD EPYC).", "DD-RSH-CAM band edges of the host in our DFT code, 2 runs (8 atoms): 10 to 30 s each on 16 vCPUs (AMD EPYC, Intel Xeon).", "DD-RSH-CAM relaxation of the host's own cell in our DFT code (8 atoms): 17 s on 8 vCPUs (AMD EPYC).", "HSE06 single point of a reference in our DFT code (2 atoms): 35 s on 8 vCPUs (AMD EPYC).", "r²SCAN single point, with a search for lower states, in our DFT code, 5 runs (48 to 49 atoms): 29 to 117 s each on 8 vCPUs (AMD EPYC, Intel Xeon).", "r²SCAN single point of a reference in our DFT code (2 atoms): 6 s on 8 vCPUs (AMD EPYC).", "G₀W₀ of the host in our DFT code (8 atoms): 7 s on 16 vCPUs (AMD EPYC).", "G₀W₀ of a doped supercell in our DFT code (49 atoms): 29 s on 16 vCPUs (AMD EPYC)."]}